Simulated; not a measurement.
{"material": "amorphous SiO₂/largely crystalline HfO₂ with an oxide layer of 75% Tc and 25% Ge", "family": "dipole layers between amorphous silica and largely crystalline hafnia", "design": {"dopant": "Ge", "codopant": "Tc", "share": 75}, "added_cations_1e14_per_cm2": {"Ge": 1.81, "Tc": 5.44}, "method": "Learned potentials made this structure. NEP89 quenched the two films, and PET-MAD relaxed them, and then, with every mass set to 25 u, melted the middle of the stack at 5000 K, held it at 3200 K for 4.5 ps, cooled it to 1400 K in 9 ps and then to 100 K, and relaxed it. r²SCAN at 500 eV (PAW, Γ point, dipole correction) then relaxed it for up to 12 steps, towards 0.12 eV/Å. Atoms tagged 0 stayed where the potentials put them, and those tagged 2 moved as one body. The undoped stacks' and crystalline oxides' values were calculated beforehand in the DFT code, with the same PAW files. A threshold shift is the vacuum step of a blank, which is the same stack with a layer of HfO₂, less this stack's. In trials with Tc alone, no chain of bonds joined the silica to the hafnia in 8 of 11 cells. The shift of such a cell is that of two separate faces with the oxide between them, and not of a bonded gate stack.", "check_against_measurements": "This method missed its check: for six elements, differences between mean shifts were 0.32 V off, where 0.25 was allowed and predicting no change gives 0.44. That supports a large change's direction, and not its size. The other quantities are unchecked. No measured shift was compared for Ge. No measured shift was compared for Tc.", "limits": "There is no silicon channel, gate metal or fixed charge, and the layer was put at the interface by hand. The potentials have no explicit long-range electrostatics. PET-MAD's energies favour large dipoles more than r²SCAN's do, so it probably exaggerates differences between layers. The slab's free faces can set its gap. The melt's height is fixed by an assumed volume for each oxide, which the added thickness mostly repeats.", "note": "This is one small glass. Its step scatters from glass to glass by 0.6 to 1.2 V, depending on the layer, so only the mean of many is a prediction. A state's shares are as the DFT code divides it among the atoms, and another division would give other shares.", "zero_of_the_shifts": "The blank only adds HfO₂ to HfO₂, which should shift nothing, yet its vacuum step lies 0.26 ± 0.05 V from that of the stack with no layer, for an unknown cause. So the zero of these shifts is unsure by about that much, and those from the blank were mostly more negative than the measured ones.", "left_out_of_the_mean_because": "the gap was under 0.2 eV", "r2SCAN": {"vacuum_step_hafnia_less_silica_eV": -1.632, "slab_gap_eV": 0.056, "highest_filled_state_shares": {"O": 0.43, "Si": 0.01, "Hf": 0.02, "Tc": 0.54, "Ge": 0.0}, "lowest_empty_state_shares": {"O": 0.47, "Si": 0.0, "Hf": 0.03, "Tc": 0.5, "Ge": 0.0}, "threshold_shift_V": 0.237, "largest_force_left_eV_per_angstrom": 0.11, "dopants": {"Ge": {"effective_coordination_number": 3.75, "oxygen_bond_angstrom": 1.754, "share_of_its_oxygens_on_Si": 0.12, "share_of_its_oxygens_on_Hf": 0.75}, "Tc": {"effective_coordination_number": 4.03, "oxygen_bond_angstrom": 1.751, "share_of_its_oxygens_on_Si": 0.12, "share_of_its_oxygens_on_Hf": 0.5}}, "Si_O_Si_bridges": 45, "oxygens_on_one_Si": 6, "O_O_bonds": 1}, "structure_from_the_learned_potentials": {"cell_angstrom": [10.5, 10.5, 32.0], "elements": "O O Si O Si O O O O O Si Si O O O O O O O Si O O Si O O O O O Si O O O O Si O Si O Si O O Si O O O Si O O O Si O Si Si Si Si Si O O O O O O O O O Si Si Si Si O Si O Si O O O Hf O O O O O O O Hf Hf O O O O O Hf Hf O O O O O O Hf Hf O O Hf O Hf O O Hf Hf O Hf Hf O O Hf O Hf O O Hf O O O O O O Hf O Hf O O Hf O O O Hf O Hf Hf O O Hf Hf O Tc O O O Tc O Tc O O O O O Ge O O O O O O O Tc O O Tc O O O O O Tc Ge O O", "tags": "111011001000011111000100110010101011101010011011010000000011000001111111212212121112222111212211112111111221122112221222212122221122111211222112111111111111111111111111111111111", "positions_angstrom": [[1.691, 1.239, 13.546], [2.323, 3.524, 12.407], [1.192, 0.655, 9.484], [2.556, 7.418, 8.967], [0.374, 1.326, 14.48], [7.016, 1.781, 13.354], [2.048, 0.667, 8.14], [3.734, 3.728, 6.206], [1.303, 9.643, 10.067], [0.396, 8.59, 7.922], [4.088, 7.032, 8.616], [5.14, 9.681, 7.087], [4.251, 5.845, 7.529], [9.619, 7.7, 20.933], [7.328, 8.539, 12.763], [8.125, 3.996, 12.662], [4.477, 5.136, 16.294], [0.212, 7.283, 10.143], [7.866, 5.01, 7.817], [4.957, 4.532, 6.89], [5.914, 10.472, 8.289], [8.205, 10.465, 9.603], [1.022, 4.642, 8.78], [4.654, 8.32, 7.826], [5.464, 10.406, 12.48], [6.304, 8.932, 10.413], [7.579, 8.41, 8.118], [7.849, 2.363, 8.556], [8.375, 2.4, 12.726], [9.134, 9.117, 6.045], [9.64, 2.01, 13.674], [1.551, 3.405, 7.868], [7.12, 4.218, 10.199], [1.189, 8.236, 9.27], [9.554, 3.468, 17.051], [10.159, 5.925, 10.812], [4.82, 7.905, 12.247], [7.139, 3.821, 8.636], [2.203, 4.81, 9.914], [9.204, 5.132, 5.674], [2.162, 4.881, 11.565], [6.347, 9.361, 6.012], [3.873, 10.435, 6.414], [10.189, 4.656, 9.739], [5.982, 8.981, 11.984], [7.524, 7.031, 5.931], [6.11, 5.652, 12.084], [10.266, 1.349, 9.184], [2.306, 0.413, 6.556], [3.017, 1.266, 11.199], [7.704, 5.474, 6.268], [7.001, 9.549, 9.112], [0.225, 5.644, 6.062], [2.143, 3.384, 6.326], [7.676, 8.526, 6.492], [5.615, 3.677, 8.107], [6.231, 4.824, 5.862], [2.024, 1.841, 5.823], [4.872, 6.578, 9.941], [8.637, 1.928, 11.197], [0.423, 7.21, 5.606], [0.58, 5.734, 7.655], [1.295, 9.807, 5.89], [1.266, 4.502, 5.497], [0.193, 8.676, 6.33], [4.796, 6.445, 11.56], [7.486, 4.994, 11.559], [8.722, 1.479, 9.642], [8.633, 6.12, 11.294], [5.575, 1.086, 13.571], [4.278, 2.024, 13.338], [2.806, 2.019, 12.663], [9.306, 6.913, 24.668], [4.168, 5.847, 18.967], [7.556, 9.666, 26.442], [5.809, 8.377, 26.062], [3.765, 8.305, 22.278], [2.311, 4.393, 24.478], [8.782, 5.074, 20.638], [4.06, 1.983, 26.501], [10.456, 2.746, 21.818], [7.619, 9.426, 17.697], [5.242, 2.519, 21.413], [9.313, 3.134, 26.066], [0.558, 0.549, 24.968], [5.814, 4.385, 24.482], [0.562, 1.983, 26.495], [5.954, 5.426, 20.82], [2.039, 6.741, 20.744], [5.423, 10.425, 17.622], [9.307, 8.378, 26.061], [0.382, 1.367, 20.52], [4.054, 9.667, 26.436], [7.558, 7.225, 26.489], [2.483, 1.404, 21.056], [7.534, 7.64, 19.294], [4.261, 5.526, 22.766], [7.497, 0.27, 22.818], [7.558, 5.794, 24.962], [5.992, 8.98, 19.017], [7.63, 8.307, 22.484], [9.139, 0.314, 20.737], [7.374, 1.453, 21.016], [3.933, 8.657, 19.424], [5.729, 9.398, 22.387], [4.055, 7.227, 26.488], [4.058, 4.422, 26.434], [4.046, 6.623, 21.114], [9.116, 7.903, 18.016], [0.554, 9.668, 26.433], [4.057, 5.796, 24.962], [2.36, 9.798, 22.355], [7.556, 5.546, 22.874], [7.562, 1.981, 26.503], [4.059, 0.549, 24.974], [0.56, 4.424, 26.43], [7.579, 6.782, 21.129], [5.812, 9.636, 24.484], [2.309, 6.916, 24.664], [5.813, 3.131, 26.069], [2.311, 1.663, 24.68], [7.58, 2.993, 22.347], [5.808, 6.91, 24.672], [0.254, 5.635, 22.708], [2.306, 9.639, 24.478], [9.311, 4.388, 24.479], [2.311, 3.135, 26.064], [5.811, 1.66, 24.687], [8.628, 4.22, 18.775], [3.42, 5.776, 12.007], [9.309, 1.664, 24.682], [7.56, 0.546, 24.975], [0.532, 0.333, 22.671], [1.73, 1.702, 10.621], [3.083, 4.098, 20.596], [2.307, 8.379, 26.058], [7.565, 9.584, 15.104], [5.943, 4.293, 22.421], [0.557, 5.798, 24.957], [7.563, 4.422, 26.437], [9.302, 9.639, 24.482], [9.307, 4.164, 22.39], [9.351, 9.452, 22.365], [0.559, 7.228, 26.484], [0.651, 2.791, 17.51], [1.789, 3.99, 17.681], [1.813, 8.22, 15.407], [0.72, 5.512, 11.976], [5.24, 5.813, 17.611], [7.571, 2.619, 19.494], [2.273, 8.906, 18.731], [0.243, 9.14, 17.843], [1.141, 1.342, 18.436], [9.752, 7.896, 13.499], [5.59, 7.503, 17.348], [5.739, 7.873, 20.929], [0.476, 8.991, 15.978], [5.475, 0.573, 15.108], [10.369, 10.44, 15.132], [0.891, 2.204, 15.78], [0.743, 8.388, 22.709], [2.68, 9.944, 17.494], [1.512, 9.688, 20.297], [10.27, 3.01, 19.302], [3.718, 2.544, 20.449], [9.364, 6.004, 18.125], [9.365, 8.047, 16.009], [8.282, 8.047, 14.28], [4.073, 2.226, 18.849], [7.584, 6.581, 14.663], [4.14, 0.233, 22.835], [6.11, 10.394, 20.541], [7.593, 1.532, 16.633], [6.764, 0.121, 16.42], [0.609, 6.987, 21.658], [6.705, 4.921, 17.965], [2.03, 7.384, 18.08]]}, "structure_after_r2SCAN": {"cell_angstrom": [10.5, 10.5, 32.0], "elements": "O O Si O Si O O O O O Si Si O O O O O O O Si O O Si O O O O O Si O O O O Si O Si O Si O O Si O O O Si O O O Si O Si Si Si Si Si O O O O O O O O O Si Si Si Si O Si O Si O O O Hf O O O O O O O Hf Hf O O O O O Hf Hf O O O O O O Hf Hf O O Hf O Hf O O Hf Hf O Hf Hf O O Hf O Hf O O Hf O O O O O O Hf O Hf O O Hf O O O Hf O Hf Hf O O Hf Hf O Tc O O O Tc O Tc O O O O O Ge O O O O O O O Tc O O Tc O O O O O Tc Ge O O", "tags": "111011001000011111000100110010101011101010011011010000000011000001111111212212121112222111212211112111111221122112221222212122221122111211222112111111111111111111111111111111111", "positions_angstrom": [[1.833, 1.326, 13.462], [2.371, 3.594, 12.358], [1.189, 0.647, 9.475], [2.556, 7.418, 8.967], [0.527, 1.564, 14.368], [7.143, 1.797, 13.249], [2.048, 0.667, 8.14], [3.734, 3.728, 6.206], [1.311, 9.643, 10.07], [0.396, 8.59, 7.922], [4.088, 7.032, 8.616], [5.14, 9.681, 7.087], [4.251, 5.845, 7.529], [9.964, 8.145, 20.749], [7.373, 8.573, 12.704], [8.128, 4.08, 12.636], [4.759, 5.612, 16.102], [0.208, 7.282, 10.126], [7.866, 5.01, 7.817], [4.957, 4.532, 6.89], [5.914, 10.472, 8.289], [8.171, 10.485, 9.656], [1.022, 4.642, 8.78], [4.654, 8.32, 7.826], [5.517, 10.445, 12.458], [6.283, 8.919, 10.39], [7.579, 8.41, 8.118], [7.849, 2.363, 8.556], [8.464, 2.504, 12.657], [9.134, 9.117, 6.045], [9.774, 2.214, 13.581], [1.551, 3.405, 7.868], [7.098, 4.233, 10.192], [1.189, 8.236, 9.27], [9.869, 3.964, 16.868], [10.135, 5.933, 10.785], [4.832, 7.954, 12.258], [7.139, 3.821, 8.636], [2.198, 4.852, 9.904], [9.204, 5.132, 5.674], [2.15, 4.956, 11.549], [6.347, 9.361, 6.012], [3.873, 10.435, 6.414], [10.184, 4.647, 9.731], [6.008, 9.007, 11.969], [7.524, 7.031, 5.931], [6.079, 5.678, 12.079], [10.259, 1.3, 9.124], [2.306, 0.413, 6.556], [3.054, 1.364, 11.075], [7.704, 5.474, 6.268], [7.001, 9.549, 9.112], [0.225, 5.644, 6.062], [2.143, 3.384, 6.326], [7.676, 8.526, 6.492], [5.615, 3.677, 8.107], [6.231, 4.824, 5.862], [2.024, 1.841, 5.823], [4.865, 6.592, 9.947], [8.749, 2.021, 11.143], [0.423, 7.21, 5.606], [0.58, 5.734, 7.655], [1.295, 9.807, 5.89], [1.266, 4.502, 5.497], [0.193, 8.676, 6.33], [4.778, 6.501, 11.568], [7.457, 5.05, 11.529], [8.735, 1.482, 9.622], [8.606, 6.164, 11.234], [5.671, 1.172, 13.487], [4.417, 2.147, 13.158], [2.923, 2.109, 12.551], [9.671, 7.366, 24.499], [4.491, 6.226, 18.805], [7.922, 10.119, 26.272], [6.174, 8.83, 25.893], [4.099, 8.753, 22.115], [2.676, 4.847, 24.309], [9.122, 5.478, 20.479], [4.426, 2.436, 26.331], [10.849, 3.21, 21.573], [7.929, 9.869, 17.594], [5.571, 2.955, 21.284], [9.678, 3.588, 25.897], [0.923, 1.003, 24.798], [6.18, 4.838, 24.312], [0.927, 2.437, 26.326], [6.311, 5.842, 20.639], [2.376, 7.214, 20.556], [5.716, 10.85, 17.581], [9.672, 8.831, 25.891], [0.739, 1.781, 20.311], [4.419, 10.121, 26.267], [7.923, 7.679, 26.319], [2.839, 1.863, 20.847], [7.825, 8.06, 19.159], [4.642, 6.005, 22.608], [7.87, 0.722, 22.663], [7.923, 6.248, 24.793], [6.303, 9.418, 18.881], [7.999, 8.758, 22.33], [9.485, 0.764, 20.561], [7.712, 1.884, 20.851], [4.261, 8.991, 19.328], [6.069, 9.828, 22.236], [4.421, 7.681, 26.319], [4.423, 4.876, 26.264], [4.391, 7.069, 20.937], [9.422, 8.338, 17.896], [0.919, 10.122, 26.263], [4.422, 6.25, 24.793], [2.714, 10.241, 22.184], [7.912, 5.987, 22.71], [7.928, 2.434, 26.334], [4.424, 1.003, 24.805], [0.925, 4.877, 26.26], [7.933, 7.225, 20.977], [6.177, 10.089, 24.314], [2.674, 7.369, 24.495], [6.178, 3.585, 25.899], [2.676, 2.117, 24.51], [7.949, 3.435, 22.168], [6.173, 7.363, 24.502], [0.595, 6.095, 22.536], [2.671, 10.093, 24.309], [9.676, 4.842, 24.309], [2.676, 3.588, 25.895], [6.177, 2.114, 24.517], [8.908, 4.645, 18.606], [3.369, 5.892, 12.003], [9.674, 2.117, 24.513], [7.925, 1.0, 24.806], [0.89, 0.788, 22.493], [1.712, 1.735, 10.586], [3.428, 4.585, 20.562], [2.672, 8.833, 25.888], [7.788, 9.911, 14.972], [6.306, 4.74, 22.251], [0.923, 6.252, 24.787], [7.928, 4.875, 26.267], [9.668, 10.092, 24.312], [9.678, 4.587, 22.21], [9.699, 9.907, 22.199], [0.924, 7.681, 26.315], [0.925, 3.2, 17.284], [2.068, 4.399, 17.412], [2.154, 8.67, 15.216], [0.685, 5.527, 11.963], [5.533, 6.242, 17.429], [7.828, 3.073, 19.344], [2.619, 9.266, 18.556], [0.622, 9.468, 17.735], [1.523, 1.817, 18.25], [9.897, 8.354, 13.369], [5.894, 7.926, 17.208], [6.092, 8.283, 20.846], [0.753, 9.287, 15.818], [5.556, 0.792, 15.058], [10.533, 10.77, 15.166], [1.095, 2.561, 15.586], [1.085, 8.837, 22.551], [3.08, 10.335, 17.368], [1.872, 10.124, 20.122], [10.54, 3.374, 19.069], [4.06, 3.043, 20.298], [9.612, 6.432, 18.019], [9.691, 8.34, 15.903], [8.446, 8.37, 14.216], [4.43, 2.79, 18.69], [7.834, 6.901, 14.766], [4.487, 0.681, 22.673], [6.446, 10.819, 20.421], [7.788, 1.962, 16.362], [7.011, 0.514, 16.27], [0.953, 7.446, 21.484], [6.984, 5.329, 17.75], [2.442, 7.76, 17.849]]}, "run_times": ["melt and quench of 2 cells with the learned potential PET-MAD, 64 runs (177 atoms): 2,318 to 9,558 s each on 4 vCPUs (AMD EPYC, Intel Xeon).", "r²SCAN relaxation, 124 runs (177 atoms): 171 to 2,116 s each on 16 vCPUs (AMD EPYC, Intel Xeon).", "HSE06 single point, 3 runs (177 atoms): 938 to 993 s each on 16 vCPUs (AMD EPYC)."]}